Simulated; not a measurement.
{"formula": "Ba2LaBiO6", "space_group": "I4/m", "property": "band gap under pressure", "method": {"name": "r²SCAN, from cells of slightly less and more volume with the shape and atoms relaxed, at 0 K", "program": "dft", "known_error": "In our tests of r²SCAN on nine mostly stiff crystals without moments, the gap's dE/d ln V was on average 1.0 eV from the measured one and its dE/dP 7 meV per GPa, though a soft crystal's error per GPa can be many times that."}, "notes": ["The slopes leave out spin–orbit coupling, which can change them.", "The remaining notes are on the crystal's structure and ground state.", "The gap in r²SCAN is typically 20 to 30% too narrow, by our tests."], "caution": "Some of these results are doubtful; see the notes after them.", "structure": {"cell": {"a": 6.188, "c": 8.9}, "sites": [["Ba", "4d", 0, 0.5, 0.25], ["La", "2a", 0, 0, 0], ["Bi", "2b", 0, 0, 0.5], ["O", "4e", 0, 0, 0.2633], ["O", "8h", 0.2104, 0.3202, 0]], "relaxed_in": "r²SCAN", "starting_structure": "a calculated one from the Open Quantum Materials Database"}, "values": {"gap_slope_with_pressure_meV_per_GPa": 34.4, "gap_slope_with_log_volume_eV": -3.89, "least_direct_gap_slope_with_log_volume_eV": -6.84, "hydrostatic_bulk_modulus_GPa": 113}, "ground_state": {"method": "r²SCAN", "program": "dft", "energy_above_hull_meV_per_atom": 0, "band_gap_eV": 2.64, "band_gap_with_spin_orbit_eV": 2.63, "magnetic_order": "none"}, "notes_on_the_results": {"notes": ["With 2% less and more volume (steps of 0.02 in ln V), and the shape and atoms relaxed, the pressure changes by +2.36 and −2.17 GPa, which is a bulk modulus of 113 GPa. Each 1% of volume changes a by 0.38% and c by 0.25%.", "The r²SCAN gap changes by +76 meV when squeezed and by −79 meV when stretched, so dE/d ln V is −3.89 eV and dE/dP is 34.4 meV per GPa.", "The least direct gap changes by +138 meV when squeezed and by −136 meV when stretched, so its dE/d ln V is −6.84 eV and its dE/dP is 60.4 meV per GPa.", "Its elastic constants didn't settle whether the structure is mechanically stable, and these results are for it with its symmetry kept."]}, "run_times": {"this_property": ["r²SCAN relaxation in a fixed cell, 5 runs (10 atoms, 6×6×6 k-mesh): from 5 s (1 step) to 23 s (3 steps) on 16 vCPUs, summing to 49 s.", "r²SCAN single point with band energies, 3 runs (10 atoms, 4×4×4 k-mesh, bands at 44 k-points): 11 to 12 s each on 4 vCPUs (Intel Xeon), summing to 34 s.", "Together these used 15 vCPU-minutes."]}}